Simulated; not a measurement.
{"formula": "TaRuPdPt", "space_group": "Pmmm", "property": "Mössbauer parameters", "of": {"nucleus": "99Ru"}, "method": {"name": "r²SCAN", "program": "dft", "known_error": "In our tests its isomer shifts missed 11 measured ones by 0.06 mm/s on average, of a range of 1.9."}, "notes": ["The parameters are for atoms at rest. Velocities are for the γ ray of 89.4 keV. The coupling is eQVzz, for the excited level's tabulated quadrupole moment Q of +231 mb (Stone, IAEA, INDC(NDS)-0833, 2021).", "The isomer shift is against Ru metal, from the density at the nucleus by a straight line that is fitted to the measured shifts of 11 sites. Four of those are complex ions, which we calculated in salts of our own choice. We haven't compared this nucleus's calculated couplings with measured ones.", "Spin–orbit coupling is left out, which can move the gradients at and beside Ta and Pt. In our tests it moved some heavy elements' by next to nothing, and Bi's in Bi₂Se₃ by over half."], "structure": {"cell": {"a": 3.824, "b": 3.879, "c": 4.046}, "sites": [["Ta", "1a", 0, 0, 0], ["Ru", "1f", 0.5, 0.5, 0], ["Pd", "1g", 0, 0.5, 0.5], ["Pt", "1d", 0.5, 0, 0.5]], "relaxed_in": "r²SCAN", "starting_structure": "a calculated one from the Alexandria database"}, "values": {"sites": {"Ru": {"isomer_shift_mm_per_s": -0.24, "quadrupole_coupling_mm_per_s": -0.32, "Vzz_1e21_V_per_m2": -4.1, "asymmetry": 0.53, "Vzz_axis": "along c"}}}, "ground_state": {"method": "r²SCAN", "program": "dft", "energy_above_hull_meV_per_atom": 55, "magnetic_order": "none"}, "notes_on_the_results": {"notes": ["By Löwdin's projections, Ru's d orbitals hold 7.41 electrons, and dxy + dx²−y² − (dxz + dyz)/2 − dz² is +0.04, with z along the axis of Vzz. These counts move charge from anions to cations, so they compare only between sites with like neighbours, and to about 0.03 electron. A positive imbalance makes Vzz more positive, but uneven p orbitals, which aren't counted, often outweigh it."]}, "run_times": {"this_property": ["r²SCAN single point with electric field gradients, 2 runs (4 atoms): 11 s (6,300 k-points) and 34 s (16,758 k-points) on 16 vCPUs (AMD EPYC).", "r²SCAN single point (4 atoms, 3,456 k-points): 38 s on 4 vCPUs (AMD EPYC).", "Together these used 15 vCPU-minutes."]}}